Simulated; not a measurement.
{"formula": "Ca3Zn3Te2O12", "space_group": "Ia-3d", "property": "point defect", "of": {"defect": "Te vacancy"}, "method": {"name": "r²SCAN supercell at one k-point, searched from several starting structures in PBEsol, corrected for its size, and set against HSE06's band edges", "program": "VASP 6.6.1, with our DFT code for the band edges and the permittivity, and pydefect 0.10.1 for the correction"}, "notes": ["The remaining notes are on the crystal's structure and ground state.", "The gap in r²SCAN is typically 20 to 30% too narrow, by our tests."], "caution": "Some of these results are doubtful; see the notes after them.", "values": {"stable_charges": null, "transition_levels": null, "formation_energy_with_fermi_level_at_valence_band_top_eV": null, "formation_energy_with_fermi_level_in_mid_gap_eV": null}, "structure": {"cell": {"a": 12.575}, "sites": [["Ca", "24c", 0.125, 0, 0.25], ["Zn", "24d", 0.375, 0, 0.25], ["Te", "16a", 0, 0, 0], ["O", "96h", 0.0268, 0.0499, 0.6429]], "relaxed_in": "r²SCAN", "starting_structure": "a measured one from the Crystallography Open Database"}, "ground_state": {"method": "r²SCAN", "program": "our DFT code", "energy_above_hull_meV_per_atom": 0, "magnetic_order": "none"}, "notes_on_the_results": {"notes": ["Charges from +4 to −6 were calculated, in a supercell of 80 atoms whose images lie 10.9 Å apart. There, at one mean-value k-point, away from Γ, VASP relaxed 81 defect structures with PBEsol, and then, with r²SCAN, the best at each charge that the defect held. A relaxation stops, often at its first step in the second functional, once it is predicted to gain under 4 meV more in the first or 8 meV in the second, and that gain is counted. One that runs out of steps may have up to 50 meV left. The size correction (after Kumagai and Oba) uses a static permittivity of 10.1.", "The band edges are HSE06's, by our DFT code, 4.2 eV apart. Aligned by the mean electrostatic potential, HSE06's valence-band top lies 0.88 eV below r²SCAN's, and its conduction-band bottom 0.35 eV above r²SCAN's, whose gap is 3.00 eV with the supercell's settings. These values leave out spin–orbit coupling, which hardly changes the ground state's gap. Unless it is said below, a deep level stays put while those edges move, so its depth changes by that edge's shift.", "The defect's levels aren't settled, since at a charge of 0, −2 and −4 a run didn't finish or didn't settle.", "The study goes on without counting those runs of the defect, so none of the numbers below is settled. As the Fermi level rises through the gap, the defect's charge goes from +4 to +3, then +2, then −1, then −2. (+4/+3) lies 0.08 eV above the valence-band top and 4.15 eV below the conduction-band bottom. (+3/+2) lies 1.39 eV above the valence-band top and 2.84 eV below the conduction-band bottom. (+2/−1) isn't settled: it comes out 1.64 eV above the valence-band top and 2.59 eV below the conduction-band bottom, but would move towards the trapped hole's level by as much as that one is too deep, divided by its change of charge. The crossing (+2/−2) doesn't depend on that, and lies 1.89 eV above the valence-band top. (−1/−2) lies 2.63 eV above the valence-band top and 1.60 eV below the conduction-band bottom: its hole traps itself on and around one O (one with 1 Ca and 2 Zn neighbours). That comes from the closed shell's own orbital, counted from the band edge, which avoids the self-interaction that spreads such a carrier. This level moves with that edge, so HSE06's shift is no part of its depth.", "At a charge of −2, one Zn atom nearby moves 3.2 Å, into the empty site, and then has 4 O at 1.88 to 2.09 Å, and 4 atoms have between them formed 2 O–O bonds of 1.48 to 1.51 Å. At a charge of +2, one O atom nearby moves 1.8 Å, into the empty site, and then has 2 O at 1.48 Å, while one other O atom moves 1.5 Å, and 6 atoms have between them formed 4 O–O bonds of 1.47 Å. At a charge of +3, with one unpaired electron and 66% of the atoms' spin on three O, one O atom nearby moves 1.5 Å, and then has 2 O at 1.42 Å, while one other O atom moves 1.5 Å, and 6 atoms have between them formed 4 O–O bonds of 1.42 Å. At a charge of +4, one O atom nearby moves 1.5 Å, and then has 2 O at 1.38 Å, while one other O atom moves 1.5 Å, and 6 atoms have between them formed 4 O–O bonds of 1.37 Å. At a charge of −1 the defect has the trapped hole. 41% of its orbital is on one O, with 39% on another O nearby. The first O's 2 bonds to Zn, of 1.97 to 2.09 Å, lengthen by between 0.12 and 0.22 Å, and its bond to Ca, of 2.59 Å, lengthens by 0.06 Å.", "Formation energy, not settled: 8.75 eV with the Fermi level in mid-gap (4.48 eV at the valence-band top and 5.04 eV at the conduction-band bottom), under the conditions of growth that favour the defect most, with a chemical potential, counted from the element at 0 K, of −2.78 eV for Te, in equilibrium with O₂ gas at 1000 K and 1 bar, solid Ca₃TeO₆ (structure by analogy) and solid ZnO from the Materials Project. Under the conditions that favour it least, it costs 2.78 eV more.", "At a charge of +2 the defect can capture an electron from the conduction-band bottom, which frees 2.40 eV. Its luminescence isn't settled, since with the atoms held the charge of +1 didn't stay on the defect, so these numbers are only for information. The atoms then rearrange, by 13.5 amu^½ Å in mass-weighted distance, and give 2.17 eV to phonons, so the emission peaks at 0.23 eV. Of that relaxation, 0.31 eV is the correction for the cell's size, mostly for the ions' polarisation beyond it. The motion and its forces are only those within the cell. An atom moves by 1.5 Å or more, so that distance is too long if a like site lies nearer. By the forces that set off that motion, the phonons' mean energy is 11 meV, and so the Huang–Rhys factor is 196. That makes the band 0.37 eV wide at half its height in the cold, and 0.80 eV at 300 K. The two states' parabolas cross 0.01 eV up, which is the classical barrier to capture without light. Any error in HSE06's gap passes into these energies. This capture is at the level (+2/+1), 1.83 eV above the valence-band top and 2.40 eV below the conduction-band bottom. That isn't among the levels above, since the state at a charge of +1 misses being stable by 0.19 eV where it comes nearest. In that state, with one unpaired electron and 83% of the atoms' spin on two O, one O atom nearby moves 2.6 Å, into the empty site, and then has 2 O at 1.43 Å, while one other O atom moves 1.8 Å, and 5 atoms have between them formed 3 O–O bonds of 1.43 to 1.48 Å.", "At a charge of 0, −2 and −4 at least one starting structure didn't settle, or rearranged the whole cell, and is left out. At a charge of −4 or above, the vacancy's holes can bond the anions around it in many ways. So further starting structures brought those anions together, or moved one towards the empty site. The most promising new structures, if any, were also relaxed in r²SCAN, and count where it finds them clearly lower. A still lower one isn't ruled out. That near the valence-band top, and at so high a charge, (+4/+3) may not lie in the gap at all, given the error of the correction for the cell's size.", "At a charge of −2 it has in effect become Zn on Te's site beside a vacancy of Zn. No barrier to that change was calculated, so a plain vacancy may persist, with other levels. Only the nearest neighbours are listed, so longer bonds may be left out."], "on_the_method": {"known_error": "This sort of defect wasn't checked systematically, but donors' levels deeper than 0.1 eV were 0.4 eV from measured ones on average, and anion vacancies' 0.6 eV; formation energies were 0.5 eV off for Schottky and Frenkel pairs, nearly all in halides, and a like calculation of neutral oxygen vacancies was 0.8 eV off."}}, "run_times": {"this_property": ["Our DFT code, r²SCAN single point (80 atoms, 3×3×3 k-mesh): 11 s on 16 vCPUs (AMD EPYC).", "Our DFT code, HSE06 single point (80 atoms, 2×2×2 k-mesh): 2.8 min on 32 vCPUs (AMD EPYC).", "Our DFT code, r²SCAN single point with band energies (80 atoms, 3×3×3 k-mesh, bands at 4 k-points): 17 s on 16 vCPUs (AMD EPYC).", "Our DFT code, r²SCAN DFPT Γ-point phonons, permittivity and Born charges with their ground state (80 atoms, 3×3×3 k-mesh, further k-points of its own for the field's response): 24 min on 16 vCPUs (Intel Xeon).", "pydefect, finite-size charge corrections, 98 runs: 1 to 3 s each on 4 vCPUs, summing to 3.2 min.", "Its runs, timed or not, include those on the perfect crystal, and any on an element, but not those behind its hull of competing phases."]}}